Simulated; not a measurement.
{"formula": "AgZn2Ga", "space_group": "Imm2", "property": "orbital make-up of the electronic states", "method": {"name": "r²SCAN, with Löwdin's projections of the states", "program": "our DFT code", "known_error": "In our tests on 61 crystals, our DFT code and VASP agreed within 0.05 eV on a centre and 1 point on a share nine times in ten, but another choice of orbitals often changes a share by 10 to 60% of itself, and typically moves a centre by 0.1 eV, or by 0.3 for an early metal's d and 0.7 for a metal's p."}, "notes": ["Our DFT code projects the states on free atoms' orbitals, made orthogonal by Löwdin's method, and our own script averages over energy, so counts and shares are approximate.", "A shell's centre is the mean energy of the middle 80% of its filled states, over all its element's atoms, and its marks are the means around their 10% and 90% points. Its count includes its share of the bonds, so a formally empty shell has one too.", "In our tests against measurement (in arXiv:1505.05245 and arXiv:2007.11150), r²SCAN put the d states of Zn and Cd 1.6 to 3.2 eV too high.", "Energies are from the Fermi level, and states are counted down to −12 eV, or −17 for Zn 3d, Ga 4s and Ga 4p. A shell may have gaps between its marks, so its centre is a mean and needn't be a level. Weight in a distant band can pull a mark far out, and the centre too.", "Densities of states are of both spins, and are converged to about 5%, except beside narrow peaks and in dips. Those at the Fermi level are averaged over about 0.1 eV, so beside a steep edge they take in its tail."], "caution": "Some of these results are doubtful; see the notes after them.", "structure": {"cell": {"a": 2.889, "b": 8.964, "c": 4.838}, "sites": [["Ag", "2a", 0, 0, 0], ["Zn", "4d", 0, 0.2527, 0.318], ["Ga", "2b", 0, 0.5, 0.9938]], "relaxed_in": "r²SCAN", "starting_structure": "a calculated one from the Alexandria database"}, "values": {"filled_shells": {"Ag 4d": {"electrons_per_atom": 9.8, "centre_eV": -5.77, "lower_mark_eV": -7.1, "upper_mark_eV": -4.5}, "Zn 3d": {"electrons_per_atom": 10.0, "centre_eV": -8.0, "lower_mark_eV": -8.4, "upper_mark_eV": -7.4}, "Ga 4s": {"electrons_per_atom": 1.5, "centre_eV": -6.6, "lower_mark_eV": -10.2, "upper_mark_eV": -1.3}, "Ga 4p": {"electrons_per_atom": 2.9, "centre_eV": -4.23, "lower_mark_eV": -8.5, "upper_mark_eV": -1.0}}, "states_at_the_fermi_level_per_eV_per_atom": 0.29, "mean_states_per_eV_per_atom_in_ranges_from_the_fermi_level": {"−1.5 to 0 eV": 0.25, "−0.3 to 0 eV": 0.27, "0 to 0.3 eV": 0.27, "0 to 1.5 eV": 0.28}, "shares_at_the_fermi_level_percent": {"Ga 4p": 24, "Ga 4s": 13, "Ag 4d": 5, "Zn 3d": 1, "the rest": 55}, "states_at_the_fermi_level_per_eV_per_atom_of_its_element": {"Ag 4d": 0.063, "Zn 3d": 0.009, "Ga 4s": 0.15, "Ga 4p": 0.28}}, "ground_state": {"method": "r²SCAN", "program": "our DFT code", "energy_above_hull_meV_per_atom": 83, "magnetic_order": "none"}, "notes_on_the_results": {"notes": ["Within 1.5 eV of the Fermi level the density of states, per eV and atom and averaged over about 0.1 eV, is highest (0.33) at the upper end of that range. Within 1.5 eV of the Fermi level it is lowest (0.23) at −0.50 eV.", "The rest of the states lies in shells that aren't named, such as most elements' outer s, or in no orbital, as between the atoms. At the Fermi level it is so large that the named shells are a poor description. Most metals' empty p shells aren't projected on, so their neighbours' counts and shares take in part of that weight."]}, "run_times": {"this_property": ["Our DFT code, r²SCAN single point with density of states (4 atoms, 13×13×13 k-mesh, 24×24×24 k-mesh for the density of states): 22 s on 16 vCPUs (AMD EPYC)."]}}